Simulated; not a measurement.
{"formula": "TlCaCo2Cl8", "space_group": "P-1", "property": "core-level binding energy in X-ray photoemission", "of": {"line": "Cl 2p3/2"}, "method": {"name": "r²SCAN+U (U = 2.3 eV on Co) without the valence electrons' spin–orbit coupling, with a core electron taken out of one atom in a supercell of 48 atoms, and the valence electrons relaxed (ΔSCF)", "program": "dft", "known_error": "We have set no line with a U against a measurement. Without one, r²SCAN's own energies in crystals with a gap were usually too high, by up to 1.3 eV for a 1s line and 3.8 for others."}, "notes": ["The spins were started in the crystal's antiferromagnetic order.", "Counted from the valence band's top, an energy tells as much of that top as of the atom's charge, and a spectrum that is counted from the Fermi level would lie higher.", "The sites of Cl are numbered as the structure lists them, and a value without a site is the mean over its atoms.", "The energies are the calculation's own, with no measured line to set their scale. In the supercell, the DFT code's search for a lower state of the electrons was off. Satellites, vibrations and surfaces are left out.", "The remaining notes are on the crystal's structure and ground state.", "In our tests on five chlorides and bromides, the gap in r²SCAN with a U was up to 1.5 eV too narrow.", "r²SCAN+U+rVV10 can choose the wrong magnetic order, or give one to a crystal that really has none."], "caution": "The crystal's structure or ground state is in some doubt; see the notes after the results.", "values": {"binding_energy_from_the_valence_band_top_eV": 198.15, "binding_energy_from_the_valence_band_top_by_site_eV": {"Cl1": 198.31, "Cl2": 198.31, "Cl3": 197.71, "Cl4": 198.26}, "counted_from": "the valence band's top"}, "structure": {"cell": {"a": 6.291, "b": 6.373, "c": 9.525, "alpha": 71.59, "beta": 72.47, "gamma": 60.49}, "sites": [["Tl", "1a", 0, 0, 0], ["Ca", "1h", 0.5, 0.5, 0.5], ["Co", "2i", 0.2515, 0.2471, 0.2431], ["Cl", "2i", 0.1031, 0.7901, 0.6809], ["Cl", "2i", 0.2013, 0.5749, 0.3142], ["Cl", "2i", 0.3474, 0.303, 0.9965], ["Cl", "2i", 0.4321, 0.0998, 0.672]], "relaxed_in": "r²SCAN+U+rVV10 (U = 2.3 eV on Co)", "starting_structure": "a calculated one from the Alexandria database"}, "ground_state": {"method": "r²SCAN+U+rVV10", "program": "dft", "energy_above_hull_meV_per_atom": 129, "magnetic_order": "antiferromagnetic", "kind_of_order_is_decided_in_this_method": false}, "notes_on_the_results": {"notes": ["The hole leaves the supercell charged. The DFT code adds 0.17 eV for its periodic images, with the electrons' permittivity of 7.0 to 25.8 that it gives in PBEsol+U.", "The DFT code warns that with the hole at Cl1, Cl2, Cl3 and Cl4 the electrons may not have ended in the intended state or in the lowest, so that energy is less sure.", "The remaining notes are on the crystal's structure and ground state.", "The crystal's relaxation began in space group R-3 with 12 atoms in the primitive cell, and didn't keep that symmetry.", "The magnetic order is undecided, since the lowest states are too close to rank with confidence."]}, "run_times": {"this_property": ["r²SCAN+U single point (24 atoms, 16 k-points, spin-polarised): 18 s on 16 vCPUs (Intel Xeon).", "PBEsol+U DFPT permittivity and Born charges with their ground state (24 atoms, 72 k-points, 160-point k-mesh for the density and further k-points of its own for the field's response, spin-polarised): 17 min on 32 vCPUs (Intel Xeon).", "pydefect, image-charge correction: 2 s on 4 vCPUs (AMD EPYC).", "r²SCAN+U ΔSCF core-level binding energy from a ground state and a core-hole run, 4 runs (48 atoms, 8 k-points, spin-polarised): 5.7 to 26 min each on 16 vCPUs, summing to 48 min.", "r²SCAN+U+rVV10 single point (24 atoms, 16 k-points, spin-polarised): 21 s on 16 vCPUs (Intel Xeon).", "r²SCAN single point (24 atoms, 16 k-points, spin-polarised): 31 s on 16 vCPUs (AMD EPYC).", "r²SCAN ΔSCF core-level binding energy from a ground state and a core-hole run, 2 runs (48 atoms, 8 k-points, spin-polarised): 4.9 to 7.8 min each on 16 vCPUs.", "r²SCAN ΔSCF core-level binding energy from a ground state and a core-hole run, with its final state rejected (48 atoms, 8 k-points, spin-polarised): 10 min on 16 vCPUs (Intel Xeon).", "Together these used 28 vCPU-hours."]}}